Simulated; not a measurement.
{"formula": "K3Ta(O2)4", "space_group": "I-42m", "property": "phonon spectrum", "method": {"name": "harmonic phonons by finite displacements in r²SCAN", "program": "The DFT code for the forces and phonopy 4.13 for the interpolation, with our own scripts for the force constants and sums", "known_error": "In our tests of r²SCAN on insulators without moments, the highest optical frequency at Γ, without any longitudinal shift, was typically 1.3% from the measured one (91 crystals) and the entropy at 298 K 1.2% (62), with nine in ten within about 6 and 4%, but one soft polar mode was 30% too low."}, "notes": ["The force constants are from frozen waves at 7 distinct wavevectors, on a superlattice that is at least 13 Å across.", "The LO–TO splitting is from Born charges and ε∞ found by perturbation theory with r²SCAN.", "The sums over the modes are given whether or not the crystal survives to each temperature, and leave out anharmonicity and thermal expansion.", "An instability between the calculated wavevectors could be missed, as could a weak one to a uniform strain.", "The Debye temperature is that of a Debye spectrum with the same mean frequency, and can lie far from the usual one, which rests on the sound waves.", "The dispersion's lines are in the reciprocal axes of the conventional cell, and run from Γ up to the wave that doubles the primitive cell. A point with * is interpolated, which is least sure for the lowest branches, and can make a real mode imaginary. At ζ = 0 the longitudinal modes have their shift for that direction.", "Wavevectors q are in the reciprocal axes of the conventional cell.", "The values leave out spin–orbit coupling.", "The remaining notes are on the crystal's structure and ground state.", "In a wide-gap oxide of Ti, V, Nb, Ta, Mo or W, the gap in r²SCAN is typically 0 to 15% below the measured edge of absorption, by our tests."], "caution": "Some of these results are doubtful; see the notes after them.", "structure": {"cell": {"a": 6.811, "c": 7.763}, "sites": [["K", "2a", 0, 0, 0], ["K", "4d", 0, 0.5, 0.25], ["Ta", "2b", 0, 0, 0.5], ["O", "8i", 0.1399, 0.1399, 0.3095], ["O", "8i", 0.2127, 0.2127, 0.4796]], "relaxed_in": "r²SCAN", "starting_structure": "a calculated one from the Materials Project"}, "values": {"has_imaginary_modes": null, "highest_frequency_cm-1": 901, "optical_frequencies_at_gamma_cm-1": [43, 85, 85, 88, 93, 131, 134, 134, 148, 148, 174, 174, 203, 203, 205, 245, 256, 272, 304, 304, 308, 425, 425, 471, 521, 521, 534, 547, 570, 876, 876, 882, 901], "frequencies_at_zone_boundary_cm-1": {"q = (0, 0, 1)": [8, 46, 46, 66, 66, 80, 88, 112, 115, 115, 132, 146, 146, 163, 163, 213, 213, 219, 253, 253, 286, 301, 301, 316, 425, 425, 469, 532, 532, 542, 560, 576, 878, 878, 883, 898], "q = (1/2, 1/2, 0)": [27, 54, 60, 73, 76, 81, 108, 118, 119, 125, 129, 129, 137, 155, 174, 211, 217, 218, 255, 266, 270, 299, 300, 317, 426, 428, 485, 526, 535, 545, 547, 573, 876, 880, 883, 900], "q = (1/2, 0, 1/2)": [48, 53, 59, 69, 81, 88, 94, 111, 115, 129, 132, 134, 147, 162, 165, 205, 212, 213, 251, 267, 275, 302, 303, 317, 421, 442, 473, 529, 529, 535, 561, 573, 878, 878, 883, 900]}, "dispersion_cm-1": {"(ζ, 0, 0)": {"ζ = 0": [0, 0, 0, 43, 85, 86, 88, 93, 131, 134, 139, 148, 174, 174, 175, 203, 205, 213, 245, 256, 272, 304, 308, 314, 425, 456, 471, 521, 534, 547, 556, 570, 876, 882, 882, 901], "ζ = 1/2": [23, 47, 49, 73, 81, 82, 97, 118, 121, 124, 131, 141, 154, 155, 160, 206, 211, 218, 248, 266, 275, 300, 303, 318, 421, 449, 472, 528, 534, 547, 551, 573, 877, 880, 882, 900], "ζ = 1": [8, 46, 46, 66, 66, 80, 88, 112, 115, 115, 132, 146, 146, 163, 163, 213, 213, 219, 253, 253, 286, 301, 301, 316, 425, 425, 469, 532, 532, 542, 560, 576, 878, 878, 883, 898]}, "(ζ, ζ, 0)": {"ζ = 0": [0, 0, 0, 43, 85, 86, 88, 93, 131, 134, 139, 148, 174, 174, 175, 203, 205, 213, 245, 256, 272, 304, 308, 314, 425, 456, 471, 521, 534, 547, 556, 570, 876, 882, 882, 901], "ζ = 1/4*": [31, 34, 47, 67, 74, 83, 100, 104, 129, 133, 136, 138, 154, 161, 171, 206, 211, 215, 251, 264, 270, 300, 308, 315, 426, 440, 482, 523, 534, 547, 552, 571, 876, 880, 883, 901], "ζ = 1/2": [27, 54, 60, 73, 76, 81, 108, 118, 119, 125, 129, 129, 137, 155, 174, 211, 217, 218, 255, 266, 270, 299, 300, 317, 426, 428, 485, 526, 535, 545, 547, 573, 876, 880, 883, 900]}, "(0, 0, ζ)": {"ζ = 0": [0, 0, 0, 81, 85, 85, 88, 93, 134, 134, 148, 148, 160, 174, 174, 203, 203, 205, 256, 262, 272, 304, 304, 308, 425, 425, 473, 521, 521, 534, 570, 580, 876, 876, 887, 901], "ζ = 1/2": [35, 35, 59, 67, 69, 69, 93, 102, 129, 129, 136, 148, 148, 169, 169, 207, 207, 213, 254, 258, 281, 302, 302, 311, 425, 425, 471, 526, 526, 537, 567, 576, 877, 877, 885, 900], "ζ = 1": [8, 46, 46, 66, 66, 80, 88, 112, 115, 115, 132, 146, 146, 163, 163, 213, 213, 219, 253, 253, 286, 301, 301, 316, 425, 425, 469, 532, 532, 542, 560, 576, 878, 878, 883, 898]}}, "density_of_states": {"bin_width_cm-1": 50, "percent_of_modes": [4, 15, 16, 6, 9, 9, 8, 0, 5, 3, 8, 5, 0, 0, 0, 0, 0, 10, 1]}, "mean_frequency_cm-1": 320, "mean_frequency_by_element_cm-1": {"K": 124, "Ta": 189, "O": 410}, "debye_temperature_of_the_mean_frequency_K": 614, "widest_gap_cm-1": 296, "branch_groups": [{"branches": 15, "range_cm-1": [0, 176], "kinetic_energy_percent": {"K": 56, "O": 31, "Ta": 13}}, {"branches": 3, "range_cm-1": [203, 220], "kinetic_energy_percent": {"O": 83}}, {"branches": 3, "range_cm-1": [245, 286], "kinetic_energy_percent": {"O": 88}}, {"branches": 3, "range_cm-1": [299, 318], "kinetic_energy_percent": {"O": 92}}, {"branches": 2, "range_cm-1": [421, 456], "kinetic_energy_percent": {"O": 93}}, {"branches": 1, "range_cm-1": [469, 485], "kinetic_energy_percent": {"O": 98}}, {"branches": 5, "range_cm-1": [521, 580], "kinetic_energy_percent": {"O": 91}}, {"branches": 3, "range_cm-1": [876, 887], "kinetic_energy_percent": {"O": 100}}, {"branches": 1, "range_cm-1": [898, 901], "kinetic_energy_percent": {"O": 100}}], "zero_point_energy_meV_per_atom": 59.5, "vibrational_free_energy_meV_per_atom": {"50 K": 59, "100 K": 56, "200 K": 41, "298 K": 18, "600 K": -89, "1000 K": -286}, "vibrational_entropy_J_per_K_mol_atoms": {"50 K": 3.3, "100 K": 9.0, "200 K": 18.6, "298 K": 25.9, "600 K": 41.1, "1000 K": 53.3}, "isochoric_heat_capacity_J_per_K_mol_atoms": {"50 K": 5.6, "100 K": 11.0, "200 K": 16.8, "298 K": 19.8, "600 K": 23.2, "1000 K": 24.3}, "isochoric_specific_heat_at_298_K_J_per_g_K": 0.557, "mean_on_site_force_constant_N_per_m": {"K": 43, "Ta": 728, "O": 222}, "rms_displacement_along_one_axis_at_298_K_Å": null, "rms_displacement_along_one_axis_at_0_K_Å": null, "rms_displacement_by_axis_at_298_K_Å": null}, "measured": ["The measured highest Raman-active phonon that isn't an LO mode is 833 cm⁻¹, at room temperature, by Raman scattering, on a powder (Haxhillazi, thesis, 2003).", "A measured frequency includes anharmonicity, which a harmonic one leaves out, and a mode that the measurement doesn't see can lie higher."], "ground_state": {"method": "r²SCAN", "program": "dft", "energy_above_hull_meV_per_atom": 122, "magnetic_order": "none"}, "notes_on_the_results": {"notes": ["The mode of 8 cm⁻¹ at the zone-boundary point q = (0, 0, 1) is within the calculation's noise of zero, and so might be imaginary.", "The optical frequencies at Γ are without the shift of the longitudinal modes, which takes none above the highest.", "The zone's boundary is listed only where a wave doubles the cell. The softest mode there has 87% of its kinetic energy on K and 13% on O, and moves the atoms mostly along c. K moves furthest.", "A mode at Γ or on the zone's boundary is too soft, beside the calculation's noise, to be sure of its frequency or that it's real, so the displacements are unsettled and may be far off, and the sums at 50 to 200 K are less sure than the rest."]}, "run_times": {"this_property": ["r²SCAN single point, 51 runs: from 9 s (12 atoms, 4×4×4 k-mesh) to 35 s (24 atoms, 32 k-points) on 4 vCPUs (AMD EPYC), summing to 18 min.", "r²SCAN single point, 22 runs (48 atoms, 16 k-points): 13 to 22 s each on 16 vCPUs (AMD EPYC), summing to 6.2 min.", "r²SCAN DFPT permittivity and Born charges with their ground state (12 atoms, 75 k-points, further k-points of its own for the field's response): 7 s on 16 vCPUs (Intel Xeon).", "phonopy, phonon spectrum and thermal properties from given force constants (12 atoms): 8 s on 4 vCPUs (Intel Xeon).", "phonopy, phonon density of states from given force constants (12 atoms): 4 s on 4 vCPUs (Intel Xeon).", "phonopy, phonon dispersion from given force constants (12 atoms): 1 s on 4 vCPUs (Intel Xeon).", "Together these used 2.9 vCPU-hours."]}}